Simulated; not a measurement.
{"fragment": "H", "formula": "H", "covered_by": "dmpd*, 3 in the cell, or 1.8 a nm²", "abbreviations": {"dmpd": "2,4-dimethylpentadienyl, C7H11"}, "face": "Ru(10-15)", "about": "Part of a network of reactions for the thermal atomic layer deposition of Ru on itself. The slab was cut from the crystal at rev-vdW-DF2's lattice (a = 2.711, c = 4.276 Å), and is 7.2 Å thick, with its lowest 50% of atoms held. It has narrow (0001) terraces, between steps of both close-packed sorts. In rev-vdW-DF2's tests of this slab with Cl, CO and an adatom, a finer k-mesh than the energies' moved an energy of adsorption by up to 0.01 eV (0.6%), a wider cell (where the site was the same) by 0.01 eV (0.6%), and more held layers by 0.13 eV (7.0%), where the percentages are of those energies' mean size.", "method": "Plane-wave PAW DFT in our DFT code. rev-vdW-DF2 made the structures and vibrations, from starts that learned potentials proposed, and r²SCAN+rVV10, optB88-vdW and RPBE are single points on those structures. optB88-vdW is close kin to rev-vdW-DF2, so their agreement shows little. RPBE has no dispersion, so it binds large fragments too weakly, to the slab and to each other. A star marks what is adsorbed. Energies are electronic, with no zero-point energy unless they say so. PET-MAD ran with D3 dispersion. The slab is Ru100, with its lowest 50 atoms held, in a cell of 1.69 nm² by 25 Å, with a dipole correction. Its k-mesh is 2×2 shifted for structures and 2×2 shifted for energies, which are extrapolated from a Gaussian smearing of 0.2 eV. Each energy had a search for lower electronic states. rev-vdW-DF2's also tested for a magnet, and the other methods have spin only where it found one. In a bond or a structure the slab's atoms are marked (s) and the layer's (l), and z is from the slab's highest atom under the layer alone. Atoms count as bonded within 1.22 times the sum of their covalent radii plus 0.1 Å, and hollows of different stacking aren't told apart. Wavenumbers are with the slab held still, so by the reduced mass the stretch of a bond to one of its atoms is too low, by up to about half where that atom is much the lighter. The layer is held still too, so the stretch of a heavy atom's bond to one of its light atoms can be several times too low. The layer's copies are spectators, and whatever the equation names is added to them. Every structure has that same count, which stay whole on the slab but are arranged anew, and its energy is taken against the layer alone, as its own search arranged it, which needn't be the lowest way. What is added can squeeze the spectators into the rest of a small cell, which can cost more than on a wide face at this coverage. Only a metal atom that is added, bare or in a complex, may bond to spectators, and not if one of its ligands is their like. Any other bond to one counts as another species, and so as another step. Whether such a layer would form, or last at a process's temperature, isn't tested here.", "the_layer_alone_in_rev-vdW-DF2": {"copies_by_their_bonds": {"C to 1 Ru (×4); C to 2 Ru; H to 1 Ru": 1, "C to 1 Ru (×4)": 1, "C to 1 Ru (×2); C to 2 Ru (×3)": 1}}, "known_errors": ["Against 9 binding energies of H, O and small molecules on Ru, Rh and Ir, derived from measurements, the mean absolute error was 0.33 eV (29% of the mean size) in rev-vdW-DF2, 0.49 (43%) in r²SCAN+rVV10, 0.33 (29%) in optB88-vdW and 0.29 (25%) in RPBE. In rev-vdW-DF2, all of them were too strong. RPBE's error is mostly that of NH₃ and two alkanes, which it binds too weakly or not at all. In rev-vdW-DF2, 7 differences between them of over 0.2 eV (0.61 on average) were 25% off, and 100% had the right sign. So rev-vdW-DF2 missed our pass mark (0.2 eV and 25%, with differences under 50% off and 85% right in sign). Trends between faces are barely tested. No measured case had a halogen, a precursor or a large ligand, or was on Mo or a compound.", "That check is of clean faces. Among spectators only two values were checked, water's binding among O on Ru and CO's barrier to burning among O on Rh (with 0.44 of a layer, against the measured 0.5), and the mean absolute error was 0.18 eV (20% of the mean size) in rev-vdW-DF2, 0.33 (37%) in r²SCAN+rVV10, 0.18 (21%) in optB88-vdW and 0.27 (30%) in RPBE. These are too few for a pass.", "A lower arrangement may exist. A fragment that is no step's reactant has seldom had such a start.", "Of 161 random states and tops on covered faces, a search twice as long from another seed found one lower by over 0.1 eV for 29 (18%), by 1.12 eV at most, and only a higher one for 25. It found one for 1 of the 2 that had none.", "In 14 random cases with no spin in the narrower cells, VASP's r²SCAN+rVV10 gave the saddles' heights over their two ends within 0.008 eV of this program's on average (1.0% of their mean size), and 0.04 eV at worst."], "search": "The learned potential PET-MAD relaxed 66 starts, and then 32 changes to the lowest. Some were set aside, as it bonded to a spectator (6 starts); a spectator broke up (2 starts). Another learned potential relaxed the lowest again. DFT relaxed 4 of the proposed structures.", "reaction": "0.5 H2(g) → H*", "its_energy_eV": {"covered": {"rev-vdW-DF2": -0.65, "r²SCAN+rVV10": -0.78, "optB88-vdW": -0.67, "RPBE": -0.58, "range": "0.20 eV, 30% of their mean size (0.13 eV without RPBE)", "signs": "agree"}, "clean": {"rev-vdW-DF2": -0.64, "r²SCAN+rVV10": -0.76, "optB88-vdW": -0.61, "RPBE": -0.53}}, "rise_from_the_clean_face_eV": {"rev-vdW-DF2": -0.01, "r²SCAN+rVV10": -0.02, "optB88-vdW": -0.06, "RPBE": -0.05, "range": "0.05 eV, of values near zero (0.05 eV without RPBE)", "signs": "too near zero to tell"}, "in_rev-vdW-DF2": {"bonded": "H to 3 Ru", "bonded_on_the_clean_face": "H to 2 Ru", "bonds_to_the_slab_Å": {"H1–Ru(s)": [1.86, 1.87, 2.0]}, "bader_charge_e": -0.28, "work_function_eV": {"the_layer_alone": 3.78, "with_it": 3.82}, "wavenumbers_cm-1": "494 958 1129", "to_the_nearest_spectators_Å": ["H1–H(l) 2.82", "H1–H(l) 3.12", "H1–H(l) 3.85"], "structure_Å": "H1 0.00 0.00 0.79; Ru(s) 1.05 0.56 -0.82; Ru(s) -1.47 0.78 -0.07; Ru(s) -0.13 -1.66 -0.04; H(l) 0.30 -2.35 2.33; H(l) -2.93 -0.77 1.55; H(l) 2.74 2.59 1.58"}, "notes": ["Some of the clean face's values are from a cell of another width."], "run_times": ["a search for a fragment's layers with the learned potential PET-MAD (190 atoms): 2,740 s on 16 vCPUs (AMD EPYC).", "anneals by molecular dynamics, and relaxations with a learned potential, and not DFT (154 atoms): 133 s on one shared H100.", "relaxations with a learned potential, and not DFT, 2 runs (154 to 155 atoms): 2 to 3 s each on one shared H100.", "rev-vdW-DF2 relaxation of a slab in our DFT code, 8 runs (154 to 155 atoms): 447 to 1,697 s each on 16 vCPUs (AMD EPYC, Intel Xeon).", "rev-vdW-DF2 single point on a slab in our DFT code, with a search for lower electronic states, 3 runs (154 to 155 atoms): 149 to 861 s each on 16 vCPUs (AMD EPYC, Intel Xeon).", "a search for a fragment's poses with the learned potential PET-MAD (101 atoms): 103 s on 16 vCPUs (AMD EPYC).", "a search for a fragment's poses among spectators with the learned potential PET-MAD (155 atoms): 803 s on 16 vCPUs (Intel Xeon).", "r²SCAN+rVV10 single point on a slab in our DFT code, with a search for lower electronic states, 2 runs (154 to 155 atoms): 422 to 505 s each on 16 vCPUs (AMD EPYC, Intel Xeon).", "optB88-vdW single point on a slab in our DFT code, with a search for lower electronic states, 2 runs (154 to 155 atoms): 111 to 123 s each on 16 vCPUs (AMD EPYC, Intel Xeon).", "RPBE single point on a slab in our DFT code, with a search for lower electronic states, 2 runs (154 to 155 atoms): 90 to 151 s each on 16 vCPUs (AMD EPYC, Intel Xeon).", "rev-vdW-DF2 force constants of an adsorbate by finite differences in our DFT code (155 atoms): 245 s on 16 vCPUs (AMD EPYC)."]}